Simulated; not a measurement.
{"formula": "CsKSb2O4", "space_group": "C2", "property": "relaxed structure and formation energy", "method": {"name": "r²SCAN", "program": "dft", "known_error": "On oxides and halides in our tests, it missed measured formation enthalpies by 0.07 eV per atom and volumes by 1% on average. Its competing phases and elements may have used any of our builds. Put on one zero, their energies agreed within 0.13 meV per atom in nine of ten, but about one magnetic run in fifty ended in another state."}, "notes": ["The values with spin–orbit coupling rest on a further run, with no atom moved. All the others leave it out.", "The hull is built from a list of measured and predicted phases of these elements, in the same method. Most of those were relaxed by a learned potential and then loosely by DFT, which in a few left the potential's cell as it was.", "A label such as Sb1 counts that element's sites, in the structure's order.", "The formation energy is relative to bcc Cs, bcc K, rhombohedral Sb and O₂ molecules.", "Our list of phases has no other structure of this formula, so none was compared.", "The gap in r²SCAN is typically 20 to 30% too narrow, by our tests."], "structure": {"cell": {"a": 7.865, "b": 9.996, "c": 5.554, "beta": 123.77}, "sites": [["Cs", "2a", 0, 0, 0], ["K", "2b", 0, 0.7253, 0.5], ["Sb", "2a", 0, 0.4193, 0], ["Sb", "2b", 0, 0.2563, 0.5], ["O", "4c", 0.1818, 0.3757, 0.4586], ["O", "4c", 0.1817, 0.2971, 0.9632]], "relaxed_in": "r²SCAN", "before_relaxation": {"source": "a calculated one from the Open Quantum Materials Database", "space_group": "C2", "cell": {"a": 8.016, "b": 8.782, "c": 5.644, "beta": 123.31}, "sites": [["Cs", "2a", 0, 0, 0], ["K", "2b", 0, 0.7182, 0.5], ["Sb", "2a", 0, 0.45, 0], ["Sb", "2b", 0, 0.2652, 0.5], ["O", "4c", 0.1754, 0.4064, 0.4548], ["O", "4c", 0.1793, 0.3076, 0.964]]}}, "values": {"formation_energy_eV_per_atom": -1.623, "energy_above_hull_meV_per_atom": 21, "cohesive_energy_eV_per_atom": 3.87, "band_gap_eV": 2.72, "gap_is_direct": false, "least_direct_gap_eV": 2.77, "density_g_per_cm3": 4.39, "volume_Å3_per_atom": 22.68, "magnetic_order": "none", "formation_energy_with_spin_orbit_eV_per_atom": -1.615, "band_gap_with_spin_orbit_eV": 2.7, "least_direct_gap_with_spin_orbit_eV": 2.76, "dimensions_of_bonding": 3, "is_polar": true, "nearest_neighbours_Å": {"Sb–O": 1.97, "K–O": 2.72, "Cs–O": 2.91}, "neighbours": {"Cs": "6 O (2 at 2.91, 2 at 3.14 and 2 at 3.35 Å)", "K": "4 O (2 at 2.72 and 2 at 2.82 Å) [KO₄, all to one side, with angles of 62, 101, 115 and 149°]", "Sb1": "4 O (2 at 1.98 and 2 at 2.16 Å) [SbO₄, all to one side, with angles of 78, 87, 104 and 157°]", "Sb2": "4 O (2 at 1.97 and 2 at 2.18 Å) [SbO₄, all to one side, with angles of 78, 89, 105 and 158°]", "O1": "2 Sb at 1.97 and 2.16 Å (102° apart), 1 K at 2.82 Å and 1 Cs at 2.91 Å", "O2": "2 Sb at 1.98 and 2.18 Å (102° apart), 1 K at 2.72 Å and 2 Cs at 3.14 and 3.35 Å"}, "shortest_distances_of_other_pairs_Å": {"Sb–Sb": 3.22, "Cs–Sb": 3.78, "K–Sb": 3.85, "Cs–K": 3.91}, "lowest_mixture_of_other_formulas": [{"formula": "CsSbO2", "space_group": "C2/c", "share_of_atoms": 0.5, "formation_energy_eV_per_atom": -1.635, "structure_is_from": "the Materials Project"}, {"formula": "KSbO2", "space_group": "C2/c", "share_of_atoms": 0.5, "formation_energy_eV_per_atom": -1.654, "structure_is_from": "the Materials Project"}], "energy_above_that_mixture_meV_per_atom": 21}, "notes_on_the_results": {"notes": ["DFT reaches this structure both by itself and after a learned potential has taken the relaxation's first steps. No distortion of lower symmetry was looked for, except any that an order of spins or orbitals brings, so the crystal may be unstable against one.", "Through its 4 O, each Sb shares edges with 2 Sb. That count leaves out Cs and K.", "No moments survive from a start with parallel spins.", "The band gap is indirect, from a point near k = (0, 0.44, 0) to a point near k = (0.2, 1, 0.05). The least direct gap lies at a point near k = (0.2, 1, 0.05). Here k is in the reciprocal axes of the conventional cell."]}, "run_times": {"relaxation_and_ground_state": ["The learned potential PET-MAD, first guess at the structure, which DFT may not use (8 atoms): 13 s on 4 vCPUs (AMD EPYC).", "r²SCAN single point, 4 runs (8 atoms): from 7 s (36 k-points) to 24 s (224 k-points) on 4 vCPUs (Intel Xeon), summing to 72 s.", "r²SCAN relaxation, 3 runs (8 atoms): from 9 s (36 k-points, 2 steps) to 22 s (60 k-points, 6 steps) on 4 vCPUs (Intel Xeon), summing to 51 s.", "r²SCAN single point with band energies, 3 runs (8 atoms, 60 k-points): from 14 s (bands at 20 k-points) to 33 s (bands at 119 k-points) on 4 vCPUs (Intel Xeon), summing to 64 s.", "r²SCAN+SOC single point with band energies (8 atoms, 36 k-points, bands at 12 k-points): 14 s on 16 vCPUs (Intel Xeon).", "Together these used 17 vCPU-minutes."]}}